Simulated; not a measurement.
{"material": "amorphous Ta₀.₆Y₀.₄O₂.₁ on monolayer MoTe₂", "family": "amorphous insulators on monolayer channels", "design": {"channel": "MoTe2", "host": "Ta", "guest": "Y", "share": 0.4, "nitrogen": 0}, "what": "one periodic stack of amorphous Ta₀.₆Y₀.₄O₂.₁ and monolayer MoTe₂, with two interfaces", "formula": "Mo12Ta25Y17H8O92Te24", "method": "A stack is periodic, with one perfect trigonal prismatic sheet of 12 formula units between the two faces of a film of the insulator. The film was melted and quenched alone by the learned potential PET-MAD, with every mass set to 25 u, and four hydrogens on each face, which extra anions balance (two H₂O in an oxide). Restraints kept it within 21 Å, the anions apart, and each hydrogen on an anion near its face. That potential, with D3's dispersion, laid the sheet on the film and set the stack's height. Then r²SCAN+rVV10 relaxed its atoms for up to about eight steps at Γ, and r²SCAN at one other k-point lined up the sheet and the film's middle by the potentials at their atoms. The insulator's edges are medians over 6 cells of the glass alone, which PET-MAD quenched and r²SCAN relaxed. They are from PBE0 with 1/ε∞ of exact exchange, in one snapshot of PET-MAD's zero-point and 300 K vibrations. The sheet is cut from the 2H crystal, as r²SCAN+rVV10 relaxes that. Its edges are the free sheet's in HSE06, each moved as spin–orbit coupling moves r²SCAN's. The code is our DFT code, but for the crystal, the spin–orbit shifts and the glass's ε∞, which are VASP's.", "check_against_measurements": {"summary": "This method failed its check, against 20 barriers for holes by photoemission on MoS₂ and WS₂ of one or more layers. A change of insulator was 1.31 eV off (root mean square), where 0.5 was allowed and predicting no change gives 1.28. The values were 1.0 eV off, and the worst, one each of TiO₂ and ZnO, 2.5 eV. Three changes of channel on silica were 0.95 eV off, against 0.57. Six conduction edges by internal photoemission were from 0.4 eV too low to 1.4 eV too high. These figures are from before hydrogen was tethered to the anions in the melt. The channel's gap, which the barrier for electrons subtracts, is unchecked, as are the density, the permittivity and the bonds.", "properties": {}}, "caveats": ["The barriers rest on the dipoles of the film's faces, which the potential and the assumed amount of hydrogen set, and the standard errors leave that out. The potential feels no long-range field, and nothing keeps a film unpolarised. So a stack's barriers are for the film's middle, between faces whose own can differ by 2 eV. An insulator that is grown on a sheet may meet it quite differently, and its screening of the sheet's gap isn't included.", "A stack has a gap if r²SCAN gives it over 0.3 eV at its one k-point. The others are averaged in, and the mean is unsound if they are the majority.", "By our own rule, a cell is partly crystallised if its cations' strongest Bragg peak is over half a perfect crystal's. Glassy ones have 0.15 to 0.4 of it, and some lie between.", "The hybrid's gaps of these glasses can miss those of real films by about 2 eV either way. Silica's is 9.9 eV against a measured 8.9 (Afanas'ev and Stesmans, 2000).", "The quick quench leaves defects in some films, such as molecules of water, or silicon with under four anions."], "this_stack": {"electron_barrier_ev": 0.694, "hole_barrier_ev": 3.691, "r2scan_gap_at_one_k_point_ev": 1.48}, "mean_of_all_stacks": {"electron_barrier_ev": 1.229, "hole_barrier_ev": 3.156, "percent_with_a_gap": 100.0}, "partly_crystallised": false, "strongest_bragg_peak_of_the_cations": 0.242, "closest_pair_across_without_hydrogen": {"atoms": "Te–O", "angstrom": 3.16}, "hydrogens_on_no_anion": 0, "oxygens_with_two_or_more_hydrogens": 0, "quench_ps": 15.0, "structure_from_learned_potential": {"lattice_angstrom": [[12.271, 0.0, 0.0], [-6.135, 10.627, 0.0], [0.0, 0.0, 27.319]], "sites_fractional": [["Mo", 0.1597, 0.6662, 0.0779], ["Te", 0.8272, 0.3331, 0.013], ["Te", 0.8259, 0.3329, 0.1445], ["Mo", 0.3271, 0.0014, 0.0777], ["Te", 0.9926, 0.6661, 0.0125], ["Te", 0.9936, 0.6667, 0.144], ["Mo", 0.1598, 0.167, 0.0795], ["Te", 0.8259, 0.8333, 0.0137], ["Te", 0.8274, 0.8331, 0.1453], ["Mo", 0.3268, 0.5005, 0.0795], ["Te", 0.9924, 0.1657, 0.0141], ["Te", 0.9932, 0.1669, 0.1451], ["Mo", 0.4939, 0.8333, 0.0791], ["Te", 0.1606, 0.499, 0.0126], ["Te", 0.1602, 0.5014, 0.1447], ["Mo", 0.4926, 0.3338, 0.0786], ["Te", 0.1592, 0.0011, 0.0125], ["Te", 0.1613, 0.0, 0.1443], ["Mo", 0.6602, 0.667, 0.0798], ["Te", 0.3244, 0.3331, 0.0135], ["Te", 0.3274, 0.3339, 0.1452], ["Mo", 0.8261, 0.9997, 0.0798], ["Te", 0.4941, 0.6665, 0.0141], ["Te", 0.4936, 0.6674, 0.1457], ["Mo", 0.6595, 0.1664, 0.0787], ["Te", 0.3279, 0.8331, 0.0126], ["Te", 0.3258, 0.8347, 0.1431], ["Mo", 0.8266, 0.4999, 0.0787], ["Te", 0.4941, 0.1682, 0.0123], ["Te", 0.4927, 0.1669, 0.1439], ["Mo", 0.9936, 0.8336, 0.0786], ["Te", 0.6602, 0.5009, 0.0132], ["Te", 0.6595, 0.499, 0.1447], ["Mo", 0.9938, 0.3337, 0.0792], ["Te", 0.6605, 0.9995, 0.0133], ["Te", 0.6588, 0.9999, 0.1454], ["O", 0.4748, 0.4067, 0.9134], ["O", 0.3964, 0.7974, 0.256], ["O", 0.1516, 0.7373, 0.6967], ["Y", 0.0163, 0.5855, 0.4536], ["Ta", 0.9288, 0.9652, 0.6808], ["Ta", 0.8607, 0.3149, 0.3766], ["O", 0.7947, 0.2746, 0.7294], ["O", 0.0612, 0.1065, 0.5118], ["O", 0.5557, 0.7712, 0.4019], ["O", 0.2352, 0.1752, 0.3872], ["O", 0.9209, 0.816, 0.5108], ["O", 0.2337, 0.1038, 0.5839], ["Ta", 0.7849, 0.6561, 0.4892], ["Y", 0.5391, 0.7151, 0.3092], ["Y", 0.1219, 0.2061, 0.5832], ["O", 0.9966, 0.2873, 0.3547], ["O", 0.3745, 0.1145, 0.8067], ["Ta", 0.4496, 0.9745, 0.5034], ["Ta", 0.7284, 0.3765, 0.6887], ["O", 0.5241, 0.8902, 0.3327], ["Y", 0.8913, 0.9598, 0.4646], ["O", 0.4243, 0.8709, 0.6679], ["Y", 0.22, 0.9752, 0.3842], ["O", 0.2207, 0.3777, 0.6327], ["O", 0.2918, 0.5199, 0.7084], ["Y", 0.5495, 0.2218, 0.332], ["Y", 0.6534, 0.7054, 0.6096], ["Ta", 0.3482, 0.5453, 0.6331], ["O", 0.1062, 0.3344, 0.7794], ["O", 0.0371, 0.5811, 0.6011], ["O", 0.4193, 0.0382, 0.6155], ["O", 0.3986, 0.2447, 0.2967], ["Y", 0.1851, 0.4701, 0.3678], ["Y", 0.7546, 0.1807, 0.4973], ["Ta", 0.2058, 0.7083, 0.564], ["Ta", 0.2039, 0.0396, 0.8097], ["O", 0.4236, 0.5659, 0.4757], ["O", 0.4199, 0.0311, 0.3648], ["O", 0.6801, 0.6106, 0.5469], ["O", 0.7603, 0.3709, 0.3416], ["O", 0.0001, 0.5117, 0.3746], ["O", 0.4665, 0.5138, 0.281], ["O", 0.4007, 0.5828, 0.9041], ["Y", 0.5903, 0.9664, 0.4083], ["O", 0.8701, 0.559, 0.5233], ["O", 0.8492, 0.6275, 0.8063], ["O", 0.5791, 0.4923, 0.8297], ["O", 0.3413, 0.2504, 0.6676], ["Ta", 0.4508, 0.5532, 0.7404], ["O", 0.3487, 0.2583, 0.4803], ["O", 0.0158, 0.5163, 0.7514], ["O", 0.932, 0.1877, 0.6051], ["O", 0.2179, 0.3243, 0.3268], ["O", 0.9312, 0.316, 0.8312], ["O", 0.5016, 0.0766, 0.2722], ["O", 0.4505, 0.5613, 0.5806], ["O", 0.0012, 0.1047, 0.4093], ["Y", 0.4272, 0.2159, 0.7353], ["O", 0.4894, 0.3068, 0.5744], ["Ta", 0.0783, 0.1634, 0.349], ["O", 0.9453, 0.6579, 0.3144], ["Ta", 0.3924, 0.1817, 0.6167], ["Ta", 0.4089, 0.3863, 0.3255], ["Ta", 0.2509, 0.4831, 0.4858], ["O", 0.2416, 0.3638, 0.5326], ["O", 0.0171, 0.3188, 0.6975], ["O", 0.8501, 0.0612, 0.7003], ["O", 0.406, 0.5209, 0.377], ["O", 0.1202, 0.7591, 0.4012], ["O", 0.7393, 0.4665, 0.6248], ["O", 0.4224, 0.8595, 0.4567], ["O", 0.1785, 0.5487, 0.44], ["Ta", 0.0991, 0.3365, 0.8528], ["O", 0.1829, 0.3408, 0.4387], ["Y", 0.4798, 0.4381, 0.5226], ["Ta", 0.1917, 0.1857, 0.4559], ["Ta", 0.8564, 0.1977, 0.6603], ["Y", 0.1894, 0.2819, 0.7113], ["O", 0.7225, 0.154, 0.3723], ["O", 0.2245, 0.8544, 0.314], ["Ta", 0.9552, 0.3491, 0.7641], ["Ta", 0.4097, 0.9275, 0.3036], ["Y", 0.9992, 0.7199, 0.7511], ["O", 0.3961, 0.3858, 0.7466], ["O", 0.1297, 0.7411, 0.5123], ["O", 0.759, 0.0247, 0.464], ["O", 0.5972, 0.0445, 0.5507], ["O", 0.1843, 0.8381, 0.6037], ["O", 0.1826, 0.1341, 0.762], ["Ta", 0.5606, 0.6282, 0.4165], ["O", 0.6125, 0.5236, 0.458], ["O", 0.733, 0.7598, 0.4536], ["Y", 0.0939, 0.5365, 0.6742], ["O", 0.6338, 0.6203, 0.7429], ["O", 0.9544, 0.8636, 0.7228], ["O", 0.5981, 0.8471, 0.6063], ["O", 0.5551, 0.4003, 0.3587], ["O", 0.1981, 0.5634, 0.5342], ["O", 0.8555, 0.6135, 0.4319], ["O", 0.8253, 0.3245, 0.5546], ["Ta", 0.2799, 0.8868, 0.6646], ["O", 0.8693, 0.3447, 0.4443], ["O", 0.5741, 0.1065, 0.4628], ["O", 0.266, 0.6384, 0.6262], ["O", 0.5624, 0.2563, 0.6704], ["O", 0.6807, 0.0984, 0.6456], ["O", 0.1558, 0.4805, 0.8839], ["Y", 0.1318, 0.9341, 0.5298], ["Ta", 0.4274, 0.48, 0.8606], ["O", 0.2695, 0.3487, 0.8466], ["O", 0.0399, 0.1997, 0.8969], ["Y", 0.7688, 0.5538, 0.3593], ["O", 0.382, 0.8365, 0.5603], ["O", 0.6588, 0.6526, 0.3594], ["Ta", 0.0967, 0.6811, 0.3393], ["O", 0.955, 0.0879, 0.2969], ["O", 0.2048, 0.619, 0.3201], ["O", 0.1324, 0.9993, 0.4519], ["Ta", 0.8625, 0.4735, 0.5817], ["O", 0.506, 0.6222, 0.671], ["O", 0.4364, 0.5949, 0.8043], ["O", 0.8103, 0.544, 0.7151], ["O", 0.6863, 0.8121, 0.2625], ["O", 0.1348, 0.8721, 0.7961], ["O", 0.8423, 0.8608, 0.6297], ["O", 0.8723, 0.3761, 0.6499], ["O", 0.0765, 0.1055, 0.6602], ["O", 0.0895, 0.007, 0.332], ["O", 0.3199, 0.0051, 0.504], ["Ta", 0.696, 0.5303, 0.7781], ["O", 0.6318, 0.359, 0.7546], ["Ta", 0.5432, 0.9601, 0.6131], ["O", 0.1428, 0.0527, 0.8739], ["O", 0.3009, 0.0199, 0.7007], ["H", 0.0329, 0.9527, 0.3071], ["H", 0.7674, 0.8872, 0.2622], ["H", 0.9047, 0.1269, 0.2916], ["H", 0.3225, 0.7472, 0.2366], ["H", 0.5376, 0.3836, 0.9069], ["H", 0.1326, 0.9965, 0.9004], ["H", 0.3147, 0.5706, 0.9008], ["H", 0.0667, 0.1372, 0.893]]}, "structure_after_r2scan": {"lattice_angstrom": [[12.271, 0.0, 0.0], [-6.135, 10.627, 0.0], [0.0, 0.0, 27.319]], "sites_fractional": [["Mo", 0.1742, 0.696, 0.099], ["Te", 0.8425, 0.3649, 0.0337], ["Te", 0.8415, 0.3643, 0.1651], ["Mo", 0.3419, 0.0339, 0.0988], ["Te", 0.0087, 0.697, 0.0332], ["Te", 0.0093, 0.6983, 0.1651], ["Mo", 0.1752, 0.1972, 0.0992], ["Te", 0.8432, 0.8653, 0.0336], ["Te", 0.8457, 0.8658, 0.1643], ["Mo", 0.3419, 0.5322, 0.0995], ["Te", 0.0086, 0.1987, 0.0336], ["Te", 0.0091, 0.1987, 0.1649], ["Mo", 0.5109, 0.866, 0.0996], ["Te", 0.1759, 0.531, 0.033], ["Te", 0.1758, 0.5316, 0.1658], ["Mo", 0.5099, 0.3672, 0.0987], ["Te", 0.1761, 0.0325, 0.0325], ["Te", 0.1761, 0.032, 0.1656], ["Mo", 0.6771, 0.6977, 0.0995], ["Te", 0.3412, 0.3655, 0.0333], ["Te", 0.3419, 0.3647, 0.1648], ["Mo", 0.8418, 0.032, 0.0993], ["Te", 0.5099, 0.6985, 0.0338], ["Te", 0.5108, 0.6987, 0.1649], ["Mo", 0.6753, 0.197, 0.0991], ["Te", 0.3426, 0.8648, 0.034], ["Te", 0.341, 0.8659, 0.1636], ["Mo", 0.8416, 0.5318, 0.0994], ["Te", 0.5097, 0.1997, 0.0331], ["Te", 0.5097, 0.2011, 0.1641], ["Mo", 0.0119, 0.8657, 0.0987], ["Te", 0.6765, 0.5325, 0.033], ["Te", 0.6756, 0.5313, 0.1658], ["Mo", 0.01, 0.3661, 0.0994], ["Te", 0.6756, 0.0311, 0.0331], ["Te", 0.6763, 0.0319, 0.1658], ["O", 0.4648, 0.3986, 0.9107], ["O", 0.3923, 0.7574, 0.2705], ["O", 0.1457, 0.7304, 0.6911], ["Y", 0.0109, 0.576, 0.4482], ["Ta", 0.9228, 0.9584, 0.6747], ["Ta", 0.8673, 0.3063, 0.3742], ["O", 0.7877, 0.267, 0.7244], ["O", 0.0584, 0.1033, 0.506], ["O", 0.5611, 0.7564, 0.3887], ["O", 0.2315, 0.1659, 0.3823], ["O", 0.9184, 0.8062, 0.5065], ["O", 0.2307, 0.0939, 0.5774], ["Ta", 0.7802, 0.6461, 0.4858], ["Y", 0.5536, 0.7266, 0.3044], ["Y", 0.1205, 0.1991, 0.5774], ["O", 0.0083, 0.2921, 0.3486], ["O", 0.3635, 0.1034, 0.8006], ["Ta", 0.4432, 0.9575, 0.4936], ["Ta", 0.7195, 0.3665, 0.6843], ["O", 0.5373, 0.9092, 0.3312], ["Y", 0.8943, 0.9495, 0.4594], ["O", 0.419, 0.864, 0.6611], ["Y", 0.2122, 0.9625, 0.3807], ["O", 0.2131, 0.371, 0.6269], ["O", 0.2835, 0.5146, 0.7027], ["Y", 0.5348, 0.2112, 0.3146], ["Y", 0.6452, 0.6989, 0.6035], ["Ta", 0.3418, 0.5387, 0.6274], ["O", 0.098, 0.3242, 0.7751], ["O", 0.0291, 0.5668, 0.5952], ["O", 0.4106, 0.0275, 0.6077], ["O", 0.398, 0.2497, 0.28], ["Y", 0.1999, 0.4666, 0.3587], ["Y", 0.7536, 0.1725, 0.4876], ["Ta", 0.1961, 0.6971, 0.5581], ["Ta", 0.1941, 0.0333, 0.8054], ["O", 0.4191, 0.5589, 0.4679], ["O", 0.4083, 0.0321, 0.3537], ["O", 0.671, 0.6006, 0.5426], ["O", 0.7438, 0.3287, 0.3379], ["O", 0.9651, 0.5067, 0.3702], ["O", 0.4753, 0.5237, 0.2742], ["O", 0.4039, 0.5862, 0.9003], ["Y", 0.605, 0.9477, 0.4069], ["O", 0.8601, 0.5481, 0.5203], ["O", 0.8412, 0.6226, 0.8004], ["O", 0.5728, 0.4863, 0.8257], ["O", 0.331, 0.2419, 0.6619], ["Ta", 0.442, 0.5467, 0.7358], ["O", 0.3419, 0.244, 0.4758], ["O", 0.0117, 0.5097, 0.7462], ["O", 0.9309, 0.1817, 0.601], ["O", 0.2226, 0.3164, 0.3191], ["O", 0.9278, 0.3161, 0.8267], ["O", 0.486, 0.0519, 0.2616], ["O", 0.4416, 0.5542, 0.5743], ["O", 0.9991, 0.101, 0.4032], ["Y", 0.4162, 0.2081, 0.7309], ["O", 0.4803, 0.3008, 0.5706], ["Ta", 0.0797, 0.1582, 0.3433], ["O", 0.9334, 0.651, 0.3063], ["Ta", 0.3875, 0.1741, 0.6128], ["Ta", 0.414, 0.3878, 0.3142], ["Ta", 0.2471, 0.478, 0.4775], ["O", 0.2371, 0.3579, 0.5248], ["O", 0.011, 0.3125, 0.6925], ["O", 0.8474, 0.0561, 0.6958], ["O", 0.4085, 0.5067, 0.3702], ["O", 0.1102, 0.7485, 0.3954], ["O", 0.7306, 0.4532, 0.6202], ["O", 0.4295, 0.8383, 0.4514], ["O", 0.1744, 0.5395, 0.4294], ["Ta", 0.0952, 0.3361, 0.8495], ["O", 0.1841, 0.3353, 0.4308], ["Y", 0.4703, 0.4289, 0.517], ["Ta", 0.1866, 0.1796, 0.4503], ["Ta", 0.8509, 0.19, 0.6549], ["Y", 0.1813, 0.2751, 0.7059], ["O", 0.7591, 0.1397, 0.3849], ["O", 0.2188, 0.8368, 0.3098], ["Ta", 0.9491, 0.3423, 0.7595], ["Ta", 0.4059, 0.9168, 0.3011], ["Y", 0.9919, 0.7128, 0.746], ["O", 0.3867, 0.3788, 0.7405], ["O", 0.1202, 0.732, 0.5068], ["O", 0.7583, 0.006, 0.4675], ["O", 0.5862, 0.0368, 0.5431], ["O", 0.1769, 0.8276, 0.5978], ["O", 0.1758, 0.1271, 0.7561], ["Ta", 0.5654, 0.6131, 0.4091], ["O", 0.6062, 0.5093, 0.4542], ["O", 0.7268, 0.7482, 0.4493], ["Y", 0.0899, 0.529, 0.6693], ["O", 0.6248, 0.6113, 0.7381], ["O", 0.9456, 0.8543, 0.7164], ["O", 0.5881, 0.8388, 0.5985], ["O", 0.5523, 0.3862, 0.3474], ["O", 0.1886, 0.556, 0.5251], ["O", 0.847, 0.6022, 0.4291], ["O", 0.8124, 0.3087, 0.5487], ["Ta", 0.2743, 0.8787, 0.6581], ["O", 0.8824, 0.3474, 0.4421], ["O", 0.57, 0.0873, 0.4536], ["O", 0.2589, 0.6315, 0.6196], ["O", 0.5518, 0.2442, 0.6658], ["O", 0.6755, 0.0893, 0.6389], ["O", 0.1576, 0.4855, 0.8757], ["Y", 0.132, 0.9259, 0.5221], ["Ta", 0.4222, 0.475, 0.8591], ["O", 0.2644, 0.3455, 0.8436], ["O", 0.0365, 0.2071, 0.8972], ["Y", 0.7727, 0.527, 0.3544], ["O", 0.3711, 0.8267, 0.5524], ["O", 0.6665, 0.6313, 0.3561], ["Ta", 0.081, 0.6699, 0.3324], ["O", 0.958, 0.0827, 0.2913], ["O", 0.1659, 0.5862, 0.3122], ["O", 0.1162, 0.9888, 0.4459], ["Ta", 0.8529, 0.4575, 0.5769], ["O", 0.4986, 0.6136, 0.6651], ["O", 0.4278, 0.5838, 0.7998], ["O", 0.8025, 0.5333, 0.7103], ["O", 0.7197, 0.8461, 0.2745], ["O", 0.1245, 0.8667, 0.7905], ["O", 0.8336, 0.8566, 0.6235], ["O", 0.8637, 0.3646, 0.6446], ["O", 0.0717, 0.0962, 0.6539], ["O", 0.0886, 0.9992, 0.327], ["O", 0.3087, 0.9813, 0.4854], ["Ta", 0.6865, 0.522, 0.7738], ["O", 0.6211, 0.3506, 0.7493], ["Ta", 0.5368, 0.9546, 0.6056], ["O", 0.1376, 0.0522, 0.8693], ["O", 0.2961, 0.0151, 0.6925], ["H", 0.0371, 0.9474, 0.3003], ["H", 0.8074, 0.9084, 0.2724], ["H", 0.9134, 0.1233, 0.279], ["H", 0.3158, 0.697, 0.2543], ["H", 0.5313, 0.379, 0.9115], ["H", 0.1434, 0.0134, 0.8992], ["H", 0.3206, 0.5794, 0.8961], ["H", 0.0569, 0.1402, 0.8944]]}, "definitions": "The barrier for holes is the channel's valence edge less the insulator's, and that for electrons is the insulator's conduction edge less the channel's. By our own rule, the glass's valence edge passes over one filled level for every 20 anions, which in oxides usually puts it 0.2 to 0.7 eV under the highest, and with nitrogen can put it further. Its conduction edge passes over up to as many empty levels that are spread over fewer than ten atoms.", "run_times": ["r²SCAN and HSE06 on the channel in our DFT code, 2 runs (3 to 12 atoms): 17 to 235 s each on 16 vCPUs (AMD EPYC, Intel Xeon).", "melt, quench and vibrations of the glass with PET-MAD, 6 runs (99 atoms): 1,060 to 2,200 s each on 4 vCPUs (AMD EPYC, Intel Xeon).", "r²SCAN relaxation of the glass in our DFT code, 6 runs (99 atoms): 220 to 513 s each on 16 vCPUs (AMD EPYC, Intel Xeon).", "levels of the glass in our DFT code, once with HSE06 and twice with dielectric-dependent PBE0, 6 runs (99 atoms): 176 to 459 s each on 16 vCPUs (AMD EPYC, Intel Xeon).", "melt and quench of the film with PET-MAD, 16 runs (142 atoms): 1,502 to 2,616 s each on 4 vCPUs (AMD EPYC, Intel Xeon).", "relaxation of the sheet on the film with PET-MAD and D3, 16 runs (178 atoms): 366 to 840 s each on 4 vCPUs (AMD EPYC, Intel Xeon).", "r²SCAN+rVV10 relaxation of the stack in our DFT code, 16 runs (178 atoms): 103 to 316 s each on 16 vCPUs (AMD EPYC, Intel Xeon)."]}